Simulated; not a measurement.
{"formula": "Y3RuGe3", "space_group": "C2/m", "property": "Bader charges", "method": {"name": "r²SCAN, with Bader's analysis of the density", "program": "our DFT code", "known_error": "In our tests on over 100 crystals, our DFT code's and VASP's mean charges of an element differed by 0.01 e in the median, and by about 0.3 e at most, in perchlorates, where our DFT code's match a calculation with all the electrons."}, "notes": ["Sites are numbered by element in the order of the structure's list, and are given only where an element's atoms differ by 0.05 e or more.", "A Bader charge is not an oxidation state: in a salt it's usually smaller, and in an alloy it also counts how the atoms share the space.", "Our own script averages the atoms' charges, and gives any maximum of the density on a bond between two like atoms of a non-metal or metalloid to those atoms.", "Electrons between the atoms, as in an electride, count as an atom's unless the density has a maximum there."], "values": {"mean_charges_e": {"Y": 1.58, "Ru": -1.02, "Ge": -1.24}, "charges_of_unlike_sites_e": {"Y1": 1.63, "Y2": 1.53, "Y3": 1.59, "Ge1": -0.6, "Ge2": -1.6, "Ge3": -1.53}, "mean_basin_volumes_Å3": {"Y": 16.6, "Ru": 22.0, "Ge": 25.6}}, "structure": {"cell": {"a": 10.764, "b": 4.265, "c": 13.853, "beta": 110.67}, "sites": [["Y", "4i", 0.0234, 0, 0.3779], ["Y", "4i", 0.0992, 0, 0.9202], ["Y", "4i", 0.2427, 0, 0.2297], ["Ru", "4i", 0.2538, 0, 0.5865], ["Ge", "4i", 0.3621, 0, 0.455], ["Ge", "4i", 0.3765, 0, 0.9253], ["Ge", "4i", 0.4547, 0, 0.7604]], "relaxed_in": "r²SCAN", "starting_structure": "a calculated one from the Alexandria database"}, "ground_state": {"method": "r²SCAN", "program": "our DFT code", "energy_above_hull_meV_per_atom": 0, "magnetic_order": "none"}, "run_times": {"this_property": ["Our DFT code, r²SCAN single point with Bader charges (14 atoms, 288 k-points): 21 s on 16 vCPUs (AMD EPYC)."]}}